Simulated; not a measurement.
{"formula": "Be2SeS", "space_group": "I-42d", "property": "point defect", "of": {"defect": "S on Se's site"}, "method": {"name": "r²SCAN supercell at one k-point, searched from several starting structures in PBEsol, corrected for its size, and set against HSE06's band edges", "program": "VASP 6.6.1, with our DFT code for the band edges and the permittivity, and pydefect 0.10.1 for the correction"}, "notes": ["An electron that might trap itself beside it wasn't sought. Only the nearest neighbours are listed, so longer bonds may be left out. HSE06 often makes so wide a gap too narrow, by a few tenths of an eV or, in the widest, by over 2 eV, so levels may lie further from one edge or both than is given, and one just inside the true gap may be missed. The edges' error also passes into the formation energies of charged states, and of those with a shallow or localised carrier.", "The remaining notes are on the crystal's structure and ground state.", "The gap in r²SCAN is typically 20 to 30% too narrow, by our tests."], "values": {"host_band_gap_eV": 3.7, "stable_charges": [0], "transition_levels": [], "formation_energy_with_fermi_level_at_valence_band_top_eV": {"0": 0.03}, "formation_energy_with_fermi_level_in_mid_gap_eV": 0.03, "growth_for_these_energies": {"favours_the_defect": "most", "chemical_potentials_from_elements_at_0_K_eV": {"S": -0.57, "Se": 0.0}, "in_equilibrium_with": ["the phases into which the crystal would decompose, in its place", "solid BeS from the Materials Project", "solid BeSe from the Materials Project"]}}, "structure": {"cell": {"a": 5.015, "c": 10.022}, "sites": [["Be", "8d", 0.268, 0.25, 0.125], ["Se", "4a", 0, 0, 0], ["S", "4b", 0, 0, 0.5]], "relaxed_in": "r²SCAN", "starting_structure": "a calculated one from the Alexandria database"}, "ground_state": {"method": "r²SCAN", "program": "our DFT code", "energy_above_hull_meV_per_atom": 10, "magnetic_order": "none"}, "notes_on_the_results": {"notes": ["Charges from +2 to −2 were calculated, in a supercell of 64 atoms whose images lie 10.0 Å apart. There, at one mean-value k-point, away from Γ, VASP relaxed 15 defect structures with PBEsol, and then, with r²SCAN, the best at each charge that the defect held. A relaxation stops, often at its first step in the second functional, once it is predicted to gain under 4 meV more in the first or 8 meV in the second, and that gain is counted. One that runs out of steps may have up to 50 meV left. The size correction (after Kumagai and Oba) uses a static permittivity of 7.3.", "Aligned by the mean electrostatic potential, HSE06's valence-band top lies 0.38 eV below r²SCAN's, and its conduction-band bottom 0.04 eV above r²SCAN's, whose gap is 3.27 eV with the supercell's settings. Unless it is said below, a deep level stays put while those edges move, so its depth changes by that edge's shift.", "The defect is neutral at every Fermi level, with no level in the gap.", "At a charge of 0, it has 4 Be at 2.14 Å, where Se had 4 Be at 2.22 Å.", "These energies put the crystal 10 meV per atom above its competing phases of other formulas, which is within the functional's error, so it is taken as level with them, which narrows the chemical potentials' range or fixes them."], "on_the_method": {"known_error": "This sort of defect wasn't checked systematically, but donors' levels deeper than 0.1 eV were 0.4 eV from measured ones on average, and anion vacancies' 0.6 eV; formation energies were 0.5 eV off for Schottky and Frenkel pairs, nearly all in halides, and a like calculation of neutral oxygen vacancies was 0.8 eV off."}}, "run_times": {"this_property": ["Our DFT code, r²SCAN single point (8 atoms, 75 k-points): 5 s on 4 vCPUs (Intel Xeon).", "Our DFT code, HSE06 single point with band energies (8 atoms, 75 k-points, bands at 1 k-point): 10 s on 16 vCPUs (AMD EPYC).", "Our DFT code, r²SCAN single point with band energies (8 atoms, 147 k-points, bands at 4 k-points): 6 s on 4 vCPUs (Intel Xeon).", "Our DFT code, r²SCAN DFPT Γ-point phonons, permittivity and Born charges with their ground state (8 atoms, 75 k-points, further k-points of its own for the field's response): 25 s on 4 vCPUs (AMD EPYC).", "pydefect, finite-size charge corrections, 12 runs: 2 to 4 s each on 4 vCPUs, summing to 33 s.", "Its runs, timed or not, include those on the perfect crystal, and any on an element, but not those behind its hull of competing phases."]}}